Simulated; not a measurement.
{"formula": "Hf2Cu", "space_group": "I4/mmm", "property": "core-level shift in X-ray photoemission", "of": {"line": "Cu 2p", "reference": "copper, in space group 225"}, "method": {"name": "r²SCAN without spin–orbit coupling, with a core electron lifted to the Fermi level on one atom in a supercell of 27 atoms, and the valence electrons relaxed (ΔSCF). Our own script subtracts the reference crystal's result", "program": "VASP 6.6.1", "known_error": "In our tests on 43 lines of metals it missed the measured shifts by 0.3 eV on average, and Pd's and Pt's in intermetallics were about 0.6 too high."}, "notes": ["A positive shift is a higher binding energy than the reference's. The initial-state part is from the level's depth in the ground state, and the screening part is positive where the hole is screened less well than in the reference. Satellites, vibrations and surfaces are left out.", "The level's depth is from the crystal's own cell, and the screening part from two runs of the supercell with the same settings, with the hole and without. There the hole's atom is a species of its own, and the others may have softer PAW files.", "The reference was calculated at its measured structure."], "values": {"binding_energy_from_the_fermi_level_eV": 933.23, "binding_energy_shift_eV": 0.53, "initial_state_part_eV": 0.75, "screening_part_eV": -0.22, "counted_from": "the Fermi level", "reference_counted_from": "the Fermi level"}, "structure": {"cell": {"a": 3.159, "c": 11.143}, "sites": [["Hf", "4e", 0, 0, 0.344], ["Cu", "2a", 0, 0, 0]], "relaxed_in": "r²SCAN", "starting_structure": "a measured one from the Crystallography Open Database"}, "ground_state": {"method": "r²SCAN", "program": "our DFT code", "energy_above_hull_meV_per_atom": 0, "magnetic_order": "none"}, "run_times": {"this_property": ["VASP, r²SCAN ground state with its core levels, 2 runs: 18 s (1 atom, 26×26×26 k-mesh) and 71 s (3 atoms, 3,888 k-points) on 16 vCPUs (AMD EPYC).", "VASP, r²SCAN ΔSCF core-level binding energy from a ground state and a core-hole run, 2 runs (27 atoms): 3.9 min (4×4×4 k-mesh) and 11 min (75 k-points) on 16 vCPUs.", "Together these used 4.3 vCPU-hours.", "Its runs, timed or not, include those on its reference."]}}